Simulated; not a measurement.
{"subject": "Segregation of Cl in place of Si to the coincidence interface of tetragonal WSi2(110) with N-terminated TiN(111)", "series": ["Guests in place of Si at the coincidence interface of tetragonal WSi2(110) with N-terminated TiN(111), in which the guest changes", "Cl in place of Si at the interfaces of WSi2 (C11b), in which the other material or the faces that meet changes"], "method": "Plane-wave PAW r²SCAN, at a cutoff of 510 eV, with no spin–orbit coupling, zero-point energy or entropy. The periodic cell has 141 sites and one guest for every 0.71 nm² of the interface, 9.0 Å from its images. Its size is fixed, and its second interface, whose atoms are held, is 14.3 Å away across the WSi2. The learned potential PET-MAD proposed forms at the interface from 72 starts. r²SCAN relaxed 7 of those forms, mostly the likeliest to be lowest. The perfect crystal, in a cell of 81 sites, was searched likewise. Throughout, the perfect crystal included, the guest replaces one Si atom. It may prefer another sort of site, which isn't compared here. A guest beside a vacancy wasn't tried, and a large one may lie lower there. Nor was it tried on the sites of the TiN or inside that, where it may lie lower. Relaxations ran to 0.015 eV/Å, looser than the program's default, on 6 k-points with a Gaussian smearing of 0.25 eV. Each energy is a single point on 35 k-points, at a smearing of 0.15 eV, with a search for lower electronic states, extrapolated to no smearing. In those the program solves a few k-points and interpolates to the rest, which isn't its default, and the search's trials take a coarser mesh. The other cells' meshes are about as dense. The other methods are such single points on r²SCAN's lowest structures, scaled to their own volume of WSi2: PBEsol (480 eV, lengths × 0.9988) and RPBE (480 eV, lengths × 1.011). Neighbours are an element's atoms up to 1.25 times as far as its nearest. A segregation energy is a form's energy less that of the guest's lowest form in the perfect crystal, so a negative one means that the interface binds it. The perfect crystal's lowest form was also relaxed in r²SCAN in a cell of 432 sites. That changes its lowest energy by +0.04 eV in r²SCAN, +0.04 eV in PBEsol and +0.04 eV in RPBE, and the segregation energies count from there. Whether the guest would dissolve or precipitate isn't tested.", "known_errors": "In our tests on 6 cases at interfaces, twice the area moved the lowest segregation energy by 0.04 eV on average (8% of the mean size, and at most 0.11 eV), and the change in the work of separation by 0.07 eV on average (8% of the mean size, and at most 0.18 eV). Harder searches on other potentials found a form over 0.05 eV lower, in the bulk or at the interface, in none of 20 random cases, and on the faces in 4 of 20. None of those tests had a compound wire or SiO2. In MoSi2 and WSi2 a defect's energy can converge slowly with the cell's size. So a weak binding's sign may differ at a lower coverage. ", "lab_check": "Too few measurements could be compared to pass or fail our segregation energies at interfaces. Against the only one, a loosely measured enthalpy at Al's interface with Al₂O₃, r²SCAN bound the guest too weakly, by 57% of the measured size.", "clean_interface": {"method": "r²SCAN", "surface_cells_of_wire_and_partner": [4, 9], "angle_between_their_shortest_lattice_vectors_deg": 0.2, "wire_strain_percent": 0, "partner_principal_strains_percent": [1.2, 0.4], "wire_thickness_A": 14.3, "partner_thickness_A": 9.5, "wire_atoms_in_a_full_layer": 12, "wire_atoms_added_at_the_interface": 6, "wires_outer_layers": [{"atoms": 6, "spacing_from_the_partners_first_layer_A": 1.13}, {"atoms": 12, "spacing_from_the_partners_first_layer_A": 3.4}], "pairs_across_the_interface": {"Si-N": {"shortest_A": 1.7, "within_2.18_A": {"pairs_per_nm2": 12.7, "mean_A": 1.81}}, "Si-Ti": {"shortest_A": 2.63, "within_3.25_A": {"pairs_per_nm2": 14.1, "mean_A": 2.88}}, "W-N": {"shortest_A": 2.03, "within_2.8_A": {"pairs_per_nm2": 8.5, "mean_A": 2.15}}, "W-Ti": {"shortest_A": 2.76, "within_3.86_A": {"pairs_per_nm2": 8.5, "mean_A": 2.94}}}, "work_of_separation_J_m2": 3.21, "parted_face": "The faces keep the interface's own arrangement or number of atoms, so they aren't both perfect.", "work_of_adhesion_against_a_perfect_face_J_m2": 2.51, "work_of_parting_one_layer_within_the_wire_J_m2": 4.5, "found_by": "learned potentials' searches over translations and the number of the wire's formula units, with the lowest forms relaxed in r²SCAN. The orientation and termination were chosen, and the interface was kept sharp."}, "in_the_perfect_crystal": [{"form": "in place of Si", "r²SCAN": {"site_without_the_guest": {"neighbours": "9 Si at a mean 2.88 Å and 5 W at a mean 2.61 Å", "Voronoi_volume_A3": 13.4}, "guest_to_neighbours_A": {"W": [2.4, 2.78, 2.79, 2.79, 2.8], "Si": [2.63, 2.63, 2.63, 2.63, 2.82, 3.2, 3.2, 3.21, 3.21]}, "guest_Voronoi_volume_A3": 14.4, "largest_move_of_the_host_A": 0.12, "guest_Bader_charge_e": -0.72}}], "at_the_interface": [{"form": "in place of Si, 1.2 Å from the plane (the roomiest site)", "such_places_per_nm2": 1.41, "r²SCAN": {"site_without_the_guest": {"neighbours": "4 Si at a mean 2.58 Å and 4 W at a mean 2.62 Å", "Voronoi_volume_A3": 16.8}, "guest_off_that_site_A": 0.88, "guest_to_neighbours_A": {"W": [2.55, 2.64, 3.16], "Si": [2.57, 2.88, 2.94, 3.1], "N": [2.93, 3.31]}, "guest_Voronoi_volume_A3": 19.3, "largest_move_of_the_host_A": 0.17, "guest_Bader_charge_e": -0.59, "segregation_energy_eV": -3.18}}, {"form": "in place of Si, 1.1 Å from the plane", "such_places_per_nm2": 1.41, "r²SCAN": {"site_without_the_guest": {"neighbours": "5 Si at a mean 2.70 Å and 4 W at a mean 2.61 Å", "Voronoi_volume_A3": 15.9}, "guest_off_that_site_A": 1.25, "guest_to_neighbours_A": {"Si": [2.24, 2.74], "W": [2.47, 2.61], "N": [2.77, 3.38]}, "guest_Voronoi_volume_A3": 18.8, "largest_move_of_the_host_A": 0.27, "guest_Bader_charge_e": -0.73, "segregation_energy_eV": -2.9}}, {"form": "in place of Si, 1.2 Å from the plane", "such_places_per_nm2": 1.41, "r²SCAN": {"site_without_the_guest": {"neighbours": "5 Si at a mean 2.68 Å and 4 W at a mean 2.62 Å", "Voronoi_volume_A3": 16.0}, "guest_off_that_site_A": 1.0, "guest_to_neighbours_A": {"Si": [2.53, 2.88, 2.91, 2.94, 2.97, 3.05], "W": [2.53, 2.56], "N": [2.93, 3.04, 3.36]}, "guest_Voronoi_volume_A3": 17.5, "largest_move_of_the_host_A": 0.2, "guest_Bader_charge_e": -0.64, "segregation_energy_eV": -2.89}}, {"form": "off its site, 0.4 Å from the plane, with one Si site left empty 2.0 Å away", "such_places_per_nm2": 1.41, "r²SCAN": {"site_without_the_guest": {"neighbours": "1 N at a mean 1.70 Å", "Voronoi_volume_A3": 16.1}, "guest_off_that_site_A": 2.03, "guest_to_neighbours_A": {"Si": [2.19], "W": [2.4], "N": [2.52, 2.7, 2.74], "Ti": [2.71]}, "guest_Voronoi_volume_A3": 17.2, "largest_move_of_the_host_A": 0.17, "guest_Bader_charge_e": -0.73, "segregation_energy_eV": -2.83}}, {"form": "in place of Si, 1.2 Å from the plane", "such_places_per_nm2": 1.41, "r²SCAN": {"site_without_the_guest": {"neighbours": "5 W at a mean 2.60 Å and 4 Si at a mean 2.65 Å", "Voronoi_volume_A3": 15.0}, "guest_off_that_site_A": 1.26, "guest_to_neighbours_A": {"Si": [2.25], "W": [2.39, 2.44, 2.66], "N": [2.73, 3.33]}, "guest_Voronoi_volume_A3": 17.6, "largest_move_of_the_host_A": 0.42, "guest_Bader_charge_e": -0.82, "segregation_energy_eV": -2.42}}, {"form": "off its site, 0.8 Å from the plane, with one Si site left empty 1.9 Å away", "such_places_per_nm2": 1.41, "r²SCAN": {"site_without_the_guest": {"neighbours": "5 Si at a mean 2.69 Å and 4 W at a mean 2.60 Å", "Voronoi_volume_A3": 15.6}, "guest_off_that_site_A": 1.88, "guest_to_neighbours_A": {"Si": [2.17, 2.7], "W": [2.51, 2.9], "N": [2.56, 3.01]}, "guest_Voronoi_volume_A3": 19.3, "largest_move_of_the_host_A": 0.54, "guest_Bader_charge_e": -0.73, "segregation_energy_eV": -2.27}}, {"form": "in place of Si, 0.4 Å from the plane (the tightest site)", "such_places_per_nm2": 1.41, "r²SCAN": {"site_without_the_guest": {"neighbours": "3 N at a mean 1.84 Å and 3 W at a mean 2.76 Å", "Voronoi_volume_A3": 11.8}, "guest_off_that_site_A": 1.11, "guest_to_neighbours_A": {"Si": [2.19], "W": [2.33], "N": [2.39, 2.65]}, "guest_Voronoi_volume_A3": 15.5, "largest_move_of_the_host_A": 0.51, "guest_Bader_charge_e": -0.77, "segregation_energy_eV": -1.92}}], "lowest_form": {"segregation_energy_eV": {"r²SCAN": -3.18, "PBEsol": -2.76, "RPBE": -2.82}, "agreement": "The methods agree on the sign. In r²SCAN, PBEsol and RPBE the interface binds the guest. They span 0.42 eV, or 13% of the largest."}, "cohesion": {"method": "The cell is parted between its two materials by 13 Å of vacuum, with a dipole correction, and relaxed. The change in the work of separation is the guest's energy on the faces less that in its lowest form at the interface (Rice and Wang's measure), so a positive one strengthens it and a negative one embrittles it. This is ideal brittle parting, with no plasticity, and it matters only as far as the guest gathers there. r²SCAN relaxed 6 forms on the faces, all but one from the potential. The two materials stay joined at the cell's second interface.", "lab_check": "This sort missed its lab check, of the sign of a guest's effect on adhesion. With the guest in the lowest form that counted on either face, r²SCAN (in some cases r²SCAN+rVV10) had the right sign in 12 of 13 cases where it lowers a measured adhesion, and in 6 of 11 where it raises one (3 of 11 before we found values on oxides' faces unsound, and stopped counting them). With the guest kept on the wire's face those were 9 of 13 and 9 of 11. Most of the measurements are loose, and a bare face can be far more reactive than a real one.", "doubts": ["Some of these results are doubtful; see the notes after them."], "with_the_guest_on_the_face_of_the_wire": {"form": "1.4 Å beyond the outermost plane of the face of WSi2, with one Si site left empty 2.4 Å away", "r²SCAN": {"site_without_the_guest": {"neighbours": "3 W at a mean 2.50 Å"}, "guest_off_that_site_A": 2.37, "guest_to_neighbours_A": {"W": [2.41, 2.52]}, "largest_move_of_the_host_A": 0.27, "guest_Bader_charge_e": -0.62, "change_in_work_function_eV": 0.18, "segregation_energy_eV": -6.99}, "change_in_work_of_separation_eV_per_guest": {"r²SCAN": -3.81, "PBEsol": -3.64, "RPBE": -3.76}}, "with_the_guest_on_the_face_of_the_other_material": {"form": "on an atom of Ti that has come out through the N layer of the face of TiN, with one Si site left empty on the other face", "r²SCAN": {"site_without_the_guest": {"neighbours": "4 Si at a mean 2.56 Å and 4 W at a mean 2.61 Å"}, "guest_to_neighbours_A": {"Ti": [2.2]}, "largest_move_of_the_host_A": 1.56, "guest_Bader_charge_e": -0.56, "change_in_work_function_eV": 0.18, "segregation_energy_eV": -4.3}}, "notes_on_the_results": {"doubts": ["So its faces are metastable, and the value of a guest that disturbs them is unsure by up to about 0.8 eV."]}}, "structure": {"about": "The lowest form at the interface, relaxed in r²SCAN, in Å, from the guest outwards. The interface is normal to z.", "cell": [[9.029, 0.0, 0.0], [4.46, 7.851, 0.0], [0.211, 0.855, 23.809]], "atoms": "Cl 0.00 0.00 0.00; W -0.27 -2.32 -1.03; Si 2.12 -1.13 -0.92; W 2.02 1.49 -0.82; Si -2.52 -1.04 -0.94; N 1.26 0.08 2.65; Si -0.24 2.83 -0.78; Si 2.49 0.88 1.62; W -2.60 1.57 -0.85; N -2.00 0.09 2.63; Si 0.83 0.90 -3.08; Si -1.05 -2.99 1.10; Si -2.82 1.13 1.51; W -1.45 -0.42 -3.21; Si 0.85 -1.66 -3.16; N -0.35 2.57 2.63; Ti -0.34 -0.81 3.60; N -0.38 -2.63 2.63; Si -1.41 2.17 -3.05; W -1.59 3.45 1.29; W 1.13 3.59 1.45; Si 1.90 -3.60 -0.82; Ti 1.05 1.76 3.78; Si 4.26 0.22 -0.87; N 2.60 2.43 2.58; W 3.12 -0.42 -3.15; Si -2.47 -3.69 -0.86; N 2.77 -2.62 2.50; N 3.95 -0.09 2.31; Si -1.38 -3.03 -3.14; Ti -1.80 1.77 3.86; Ti 2.58 -0.92 3.82; W 0.82 3.51 -3.10; Si 3.08 2.19 -3.08; Si -3.67 0.90 -3.13; N -3.53 -2.47 2.55; N -0.37 0.83 4.98; Si -3.66 -1.74 -3.12; Ti -3.33 -0.91 3.78; Si 4.22 2.83 -0.84; Ti 1.19 -3.53 3.56; N 1.11 -1.77 4.90; W -4.76 -2.39 -0.81; Si -0.28 0.24 -5.39; Ti -1.92 -3.53 3.69; Si -4.94 -1.77 1.57; N -1.89 -1.74 4.91; N 2.63 0.86 4.98; Si 2.00 -1.06 -5.40; Ti 4.13 1.79 3.80; W -0.25 -2.39 -5.40; W 1.97 1.55 -5.38; Si -2.52 -1.06 -5.38; N -3.41 0.87 4.95; Si -0.29 2.86 -5.37; W -2.54 1.56 -5.40; N 1.13 3.49 5.00; Ti 1.12 0.00 6.18; N -1.94 3.52 4.97; Ti -1.91 0.02 6.19; Ti -0.35 -2.62 6.09; Ti -0.37 2.61 6.20; N 5.74 2.53 2.53; Si 2.00 -3.69 -5.38; Si 4.24 0.24 -5.40; Si -2.51 -3.69 -5.39; Ti -4.84 -3.52 3.83; W 5.35 3.51 -3.11; Ti 2.61 -2.62 6.15; N -4.89 -1.73 4.99; Ti 2.60 2.61 6.20; N 4.11 3.49 4.90; Si -5.90 -3.04 -3.09; N -0.38 -0.90 7.36; Si 4.24 2.86 -5.39; Ti 4.15 -0.01 6.21; Ti -3.40 -2.62 6.20; W -4.78 -2.39 -5.40; N 1.11 1.74 7.43; Si 0.87 0.90 -7.64; W -1.39 -0.42 -7.64; N -1.91 1.75 7.39; N 2.61 -0.89 7.39; Si 0.87 -1.74 -7.67; Si -1.42 2.20 -7.67; N -3.39 -0.88 7.43; N 1.11 -3.49 7.38; W 3.12 -0.41 -7.65; Si -1.36 -3.03 -7.68; N -1.86 -3.50 7.39; W 0.84 3.50 -7.64; Si 3.11 2.20 -7.64; Si -3.64 0.91 -7.68; N 4.11 1.75 7.40; Si -3.66 -1.74 -7.65; Ti -0.43 0.85 8.67; Ti 5.61 2.61 6.17; Ti 1.11 -1.77 8.61; Ti -1.92 -1.74 8.60; Ti 2.62 0.86 8.71; Ti -3.42 0.84 8.62; Ti -1.94 3.48 8.58; Ti 1.08 3.50 8.75; N -4.89 -3.49 7.39; N 1.09 -0.13 9.66; Si -0.28 0.23 -9.86; N -1.86 0.01 9.69; W 5.35 3.51 -7.67; N -0.54 2.67 9.66; Ti -4.88 -1.73 8.63; Si -5.89 -3.04 -7.66; Ti 4.10 3.49 8.63; N -0.37 -2.61 9.83; W 2.00 1.56 -9.87; Si 2.02 -1.09 -9.93; W -0.24 -2.39 -9.94; Si -2.50 -1.06 -9.88; Si -0.29 2.88 -9.93; W -2.53 1.55 -9.94; N 2.68 2.66 9.72; N 2.61 -2.63 9.77; N 4.10 0.02 9.70; N -3.37 -2.64 9.68; Si 4.25 0.25 -9.92; Si -2.48 -3.70 -9.92; Si 2.00 -3.70 -10.06; W -4.77 -2.39 -9.86; Si 4.26 2.87 -10.00; Si 1.12 -0.69 11.40; N 5.61 2.63 9.83; Si -1.12 -2.20 11.48; W -1.21 0.41 11.69; Si -1.00 2.98 11.39; W 1.14 -3.47 11.32; Si 1.07 1.74 11.89; Si -3.43 1.78 11.49; W 3.42 0.40 11.72; Si 3.22 2.99 11.46; Si -3.40 -0.87 11.84; W -3.39 -3.41 11.73; Si -5.70 -2.21 11.44"}, "run_times": ["relaxations with the learned potential PET-MAD, which propose the guest's sites, 3 runs (81 to 141 atoms): 55 to 512 s each on 16 vCPUs (AMD EPYC, Intel Xeon).", "r²SCAN relaxation, 25 runs (81 to 141 atoms): 36 to 2,760 s each on 8 vCPUs (AMD EPYC, Intel Xeon).", "r²SCAN single point, with a search for lower electronic states, in the DFT code, 4 runs (81 atoms): 214 to 464 s each on 8 vCPUs (AMD EPYC).", "PBEsol stresses of the perfect crystal, for its lattice, in the DFT code (3 atoms): 22 s on 16 vCPUs (AMD EPYC).", "PBEsol single point, with a search for lower electronic states, in the DFT code, 4 runs (81 atoms): 112 to 373 s each on 8 vCPUs (AMD EPYC, Intel Xeon).", "RPBE stresses of the perfect crystal, for its lattice, in the DFT code (3 atoms): 25 s on 16 vCPUs (AMD EPYC).", "RPBE single point, with a search for lower electronic states, in the DFT code, 4 runs (81 atoms): 104 to 252 s each on 8 vCPUs (AMD EPYC, Intel Xeon).", "r²SCAN single point, with a search for lower electronic states, in the DFT code, 8 runs (141 atoms): 424 to 790 s each on 16 vCPUs (AMD EPYC, Intel Xeon).", "PBEsol single point, with a search for lower electronic states, in the DFT code, 6 runs (141 to 432 atoms): 22 to 32 s each on one H100.", "PBEsol single point, with a search for lower electronic states, in the DFT code, 2 runs (141 atoms): 27 to 34 s each on one H200.", "RPBE single point, with a search for lower electronic states, in the DFT code, 6 runs (141 to 432 atoms): 23 to 35 s each on one H100.", "RPBE single point, with a search for lower electronic states, in the DFT code, 2 runs (141 atoms): 31 to 38 s each on one H200.", "r²SCAN single point, with a search for lower electronic states, in the DFT code (141 atoms): 55 s on one H200.", "r²SCAN single point, with a search for lower electronic states, in the DFT code, 5 runs (141 to 432 atoms): 44 to 57 s each on one H100.", "r²SCAN relaxation (432 atoms): 26 s on one H100."]}